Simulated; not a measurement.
{"formula": "Ba2Ta15O32", "space_group": "R-3", "property": "surface energy and work function", "of": {"face": "(0 0 0 1)", "termination": "half a plane of Ta, with Ba at 0.96 Å beneath it as cut"}, "method": {"name": "r²SCAN on a slab", "program": "dft", "known_error": "In our r²SCAN tests, work functions were 0.2 eV too low on average and up to 0.7 (37 faces of 16 crystals), and five elements' mean surface energies within 21% of measurement; compounds' are untested."}, "notes": ["The surface stress is rough: in our test on one face of a metal, it went from 0.8 to 1.9 N/m with the mesh and the thickness.", "The cut leaves half of one plane on each side, and a face that ends in a whole plane can have very different values.", "The cut breaks 11.4 Ba–O (2.91 Å) and 5.7 Ta–O (1.99 Å) bonds per nm², for the two new faces together.", "The slab is bare and stoichiometric. A learned potential (PET-OMat) chose its cut and starting positions, from which r²SCAN relaxed it. A reconstruction may have been missed, and no other thickness was tried.", "The values leave out spin–orbit coupling."], "values": {"surface_energy_J_per_m2": 1.02, "work_function_eV": 4.35, "tensile_surface_stress_averaged_over_directions_N_per_m": -0.5, "outer_atoms_move_out_from_slab_middle_A": {"Ta": -0.63}}, "structure": {"cell": {"a": 7.8, "c": 35.605}, "sites": [["Ba", "6c", 0, 0, 0.3603], ["Ta", "3a", 0, 0, 0], ["Ta", "6c", 0, 0, 0.1389], ["Ta", "18f", 0.0233, 0.2147, 0.5324], ["Ta", "18f", 0.0696, 0.4741, 0.401], ["O", "6c", 0, 0, 0.2377], ["O", "18f", 0.0104, 0.2146, 0.0317], ["O", "18f", 0.0297, 0.2352, 0.4314], ["O", "18f", 0.0589, 0.2337, 0.293], ["O", "18f", 0.06, 0.2364, 0.8958], ["O", "18f", 0.0724, 0.2381, 0.1668]], "relaxed_in": "r²SCAN", "starting_structure": "a measured one from the Crystallography Open Database", "slab": {"atoms": 98, "thickness_A": 11.9, "surface_cell": {"a": 7.8, "b": 13.51, "gamma": 90.0}}}, "ground_state": {"method": "r²SCAN", "program": "dft", "energy_above_hull_meV_per_atom": 0, "magnetic_order": "none"}, "notes_on_the_results": {"notes": ["The remaining notes are on the crystal's structure and ground state.", "The ground state's Fermi level lies less than 0.1 eV above a gap of about 1.4 eV, with 1 electron between them for every 49 atoms."]}, "run_times": {"this_property": ["The learned potential PET-OMat, first guess at the structure, which DFT may not use (49 atoms): 9 s on 4 vCPUs (AMD EPYC).", "The learned potential PET-OMat, screening and relaxations of candidate slabs, 4 runs: from 2.5 min (at most 112 atoms, 1 face) to 14 min (at most 200 atoms, 9 faces) on 16 vCPUs (AMD EPYC), summing to 26 min.", "r²SCAN relaxation in a fixed cell, 3 runs (98 atoms, 15 k-points, cell with vacuum): from 2.0 min (7 steps) to 5.0 min (12 steps) on 16 vCPUs (AMD EPYC), summing to 11 min.", "r²SCAN single point, 6 runs: from 2.0 min (98 atoms, 28 k-points, cell with vacuum) to 4.6 min (98 atoms, 35 k-points, cell with vacuum) on 16 vCPUs (AMD EPYC), summing to 19 min.", "Together these used 15 vCPU-hours.", "These runs were for 3 cuts of its faces together."]}}